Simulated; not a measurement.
{"material": "amorphous Sn₄₂Zn₂₇Al₂₅Ga₆ oxide", "family": "amorphous oxide semiconductors", "design": {"base": "Sn", "second": "Zn", "second_percent": 27, "third": "Ga", "third_percent": 6, "fourth": "Al", "fourth_percent": 25}, "nominal_atomic_percent": {"Al": 9.71, "Ga": 2.33, "O": 61.17, "Sn": 16.31, "Zn": 10.49}, "method": "One cell of this glass, which learned potentials quenched from the melt and DFT then relaxed. One cell's values scatter about the glass's. Springs kept the hot anions from pairing. So fast a quench leaves more disorder than a real glass has, and the composition may really crystallise or unmix. VASP then calculated the cells in r²SCAN+rVV10 at one k-point, without spin. A cell counts as relaxed if no force is over 0.15 eV/Å. A learned potential proposes how the ions follow a strain or a field, and directions in which it slides are pinned. That can leave one cell's modulus a fifth too high. The moduli are Voigt's averages, an upper bound. Neighbours are counted within 1.32 times the cation's usual distance to its three nearest anions, and their means are over the cations. The mean bond length averages each kind of bond's median. The formation energy is from the elements' crystals and molecules, whose runs had their own cutoff and k-meshes, with no correction. The electrons' responses are plain r²SCAN's. ε∞ is from our DFT code, by perturbation theory on a 3×3×3 mesh, with the cells as VASP had relaxed them. The ions' part of κ is VASP's, with Born charges from a finite field at one k-point. The spectrum is VASP's, of independent electrons on a 3×3×3 mesh, with the empty bands raised by HSE06's shift. Tauc's line is fitted where α is 30,000 to 200,000 per cm, and no gap is given where it ends well below the cells' lowest transitions. The index is at 633 nm, from our DFT code's ε∞, with that spectrum's dispersion.", "check_against_measurements": {"summary": "Against measurements on dense films and bulk glasses of oxides and oxynitrides, this method's mean error, and its root-mean-square error in a change, were: density 1% low and 5% (45 cases); Young's modulus 18% low and 21% (29 cases); index 1% high and 3% (34 cases); dielectric constant κ 3% low and 37% (76 cases); Tauc gap 13% low and 23% (31 cases, and 1 with no value). Over amorphous materials of all sorts, they were 1% high and 2% for 50 bond lengths, and 1% high and 13% for 53 coordination numbers. No formation energy or thermal conductivity was compared. Those cases had ε∞ from VASP's finite field at one k-point, so the index and κ with our DFT code's ε∞ haven't been compared with measurements.", "properties": {"density": {"bar": "met", "least_change_taken_as_resolved": "12%"}, "Young's modulus": {"bar": "missed, with an error in a change of 21% (23% among films), against a bar of 11% and 64% for predicting no change", "least_change_taken_as_resolved": "26%"}, "refractive index": {"bar": "missed, with an error in a change of 4.1% among films, against a bar of 3.5% and 19% for predicting no change", "least_change_taken_as_resolved": "7%"}, "dielectric constant κ": {"bar": "missed, with an error in a change of 37% (45% among films), against a bar of 15% and 90% for predicting no change", "least_change_taken_as_resolved": "57%"}, "mean bond length": {"bar": "missed, with an error in a change of 2.7% among films, against a bar of 2% and 22% for predicting no change", "least_change_taken_as_resolved": "4%"}, "mean coordination number": {"bar": "missed, with an error in a change of 13% (15% among films), against a bar of 10% and 69% for predicting no change", "least_change_taken_as_resolved": "17%"}}}, "atoms_in_the_cell": {"Al": 10, "Ga": 2, "O": 60, "Sn": 16, "Zn": 10}, "density_g_per_cm3": 5.465, "youngs_modulus_gpa": 123.015, "mean_coordination": 4.947, "mean_bond_length_angstrom": 1.969, "formation_energy_ev_per_atom": -2.1, "static_dielectric_constant": 11.82, "refractive_index": 1.968, "bulk_modulus_gpa": 96.075, "shear_modulus_gpa": 47.806, "electronic_dielectric_constant": 3.74, "hse06_gap_between_levels_at_gamma_ev": 3.063, "failures": [], "structure_from_the_learned_potential": {"cubic_cell_side_angstrom": 10.631, "positions_angstrom": {"Al": [[7.412, 9.656, 2.079], [9.8, 2.247, 5.878], [5.911, 5.871, 7.894], [8.187, 9.92, 4.65], [2.87, 8.762, 7.064], [7.06, 3.475, 7.476], [0.877, 3.819, 9.639], [2.52, 9.071, 0.913], [2.404, 9.578, 3.976], [9.121, 5.468, 8.889]], "Ga": [[7.133, 2.117, 4.663], [0.934, 7.262, 9.226]], "O": [[6.675, 9.681, 9.161], [0.444, 4.511, 2.392], [1.324, 10.544, 0.853], [4.647, 6.417, 3.689], [0.685, 9.681, 3.446], [9.43, 8.776, 5.258], [10.622, 8.864, 8.875], [4.001, 2.15, 9.44], [2.403, 8.434, 5.371], [3.625, 1.927, 1.617], [5.872, 0.813, 4.022], [5.853, 3.532, 4.155], [8.941, 6.823, 10.035], [8.642, 1.02, 5.206], [8.709, 10.56, 2.914], [9.072, 0.234, 8.55], [6.099, 6.918, 6.267], [8.373, 3.19, 3.666], [1.816, 4.107, 8.144], [5.919, 10.1, 1.305], [6.351, 1.9, 6.491], [3.306, 9.469, 2.493], [0.955, 1.835, 3.125], [0.445, 1.155, 6.363], [2.449, 7.37, 8.12], [10.422, 6.139, 7.848], [1.696, 7.128, 3.214], [2.883, 3.477, 4.108], [3.765, 7.703, 0.542], [9.573, 1.365, 0.606], [3.559, 10.02, 10.356], [6.7, 2.464, 1.095], [2.859, 5.205, 1.608], [5.654, 4.399, 6.813], [1.237, 7.912, 0.426], [6.934, 2.776, 9.166], [7.545, 5.166, 8.179], [7.188, 8.759, 3.601], [8.624, 2.952, 6.926], [4.804, 4.972, 9.17], [8.183, 8.028, 7.75], [3.705, 2.273, 6.3], [6.971, 9.999, 6.057], [6.23, 7.263, 0.92], [4.521, 9.519, 6.834], [9.724, 3.829, 9.431], [8.379, 8.874, 0.809], [5.369, 4.564, 1.313], [9.887, 7.013, 2.227], [2.212, 10.189, 7.706], [3.127, 0.38, 4.673], [1.27, 1.655, 9.044], [0.936, 5.567, 10.166], [8.22, 4.615, 0.942], [3.033, 5.413, 6.104], [1.61, 3.006, 0.389], [0.262, 3.511, 5.352], [5.405, 7.455, 8.717], [7.404, 5.954, 3.045], [10.261, 6.174, 5.08]], "Sn": [[5.305, 3.34, 10.319], [4.832, 0.593, 5.76], [2.142, 3.331, 2.294], [1.066, 6.193, 1.476], [10.499, 0.503, 2.16], [8.673, 8.968, 9.451], [4.322, 4.026, 5.367], [5.302, 8.841, 10.427], [2.612, 1.217, 10.597], [10.576, 7.828, 3.938], [8.155, 6.713, 1.259], [0.412, 0.112, 8.068], [4.534, 6.323, 1.71], [6.301, 8.618, 7.317], [8.428, 2.785, 10.614], [6.956, 4.047, 2.5]], "Zn": [[1.83, 1.903, 4.994], [0.878, 4.968, 6.502], [2.966, 6.702, 4.638], [3.174, 5.554, 8.24], [6.409, 7.107, 4.333], [4.613, 0.421, 2.459], [9.378, 7.216, 6.533], [2.728, 2.383, 7.897], [9.938, 4.485, 3.937], [7.846, 0.799, 7.211]]}}, "structure_relaxed_by_dft": {"cubic_cell_side_angstrom": 10.602, "positions_angstrom": {"Al": [[7.393, 9.646, 2.071], [9.772, 2.251, 5.858], [5.884, 5.838, 7.908], [8.163, 9.891, 4.637], [2.838, 8.751, 7.052], [7.032, 3.465, 7.47], [0.869, 3.774, 9.592], [2.509, 9.041, 0.914], [2.384, 9.575, 3.964], [9.101, 5.446, 8.875]], "Ga": [[7.129, 2.117, 4.676], [0.909, 7.235, 9.196]], "O": [[6.642, 9.657, 9.124], [0.445, 4.49, 2.375], [1.32, 10.514, 0.842], [4.641, 6.385, 3.696], [0.674, 9.652, 3.42], [9.405, 8.747, 5.245], [10.58, 8.851, 8.831], [4.002, 2.107, 9.376], [2.339, 8.43, 5.362], [3.674, 1.956, 1.555], [5.856, 0.82, 4.009], [5.873, 3.54, 4.171], [8.932, 6.812, 10.009], [8.617, 1.002, 5.223], [8.678, 10.555, 2.914], [9.028, 0.262, 8.551], [6.075, 6.876, 6.259], [8.387, 3.164, 3.651], [1.818, 4.1, 8.115], [5.897, 10.065, 1.294], [6.328, 1.873, 6.509], [3.293, 9.454, 2.488], [0.984, 1.829, 3.097], [0.425, 1.13, 6.335], [2.437, 7.358, 8.102], [10.389, 6.123, 7.826], [1.701, 7.1, 3.194], [2.906, 3.482, 4.071], [3.749, 7.679, 0.556], [9.553, 1.357, 0.598], [3.542, 9.983, 10.317], [6.697, 2.427, 1.113], [2.861, 5.192, 1.576], [5.621, 4.38, 6.824], [1.224, 7.896, 0.415], [6.898, 2.756, 9.15], [7.514, 5.153, 8.198], [7.175, 8.726, 3.58], [8.582, 3.024, 6.836], [4.784, 4.951, 9.198], [8.148, 8.017, 7.726], [3.7, 2.286, 6.258], [6.929, 9.95, 6.021], [6.221, 7.233, 0.899], [4.491, 9.484, 6.802], [9.689, 3.798, 9.387], [8.368, 8.866, 0.808], [5.367, 4.537, 1.335], [9.863, 7.0, 2.224], [2.215, 10.188, 7.717], [3.117, 0.39, 4.662], [1.238, 1.683, 9.012], [0.911, 5.53, 10.133], [8.211, 4.597, 0.932], [3.018, 5.413, 6.096], [1.624, 2.995, 0.375], [0.309, 3.482, 5.335], [5.362, 7.426, 8.698], [7.394, 5.933, 3.041], [10.248, 6.145, 5.072]], "Sn": [[5.262, 3.288, 10.334], [4.813, 0.599, 5.744], [2.157, 3.332, 2.268], [1.06, 6.17, 1.459], [10.47, 0.507, 2.152], [8.64, 8.95, 9.423], [4.318, 4.05, 5.342], [5.275, 8.812, 10.391], [2.606, 1.204, 10.543], [10.56, 7.799, 3.935], [8.139, 6.693, 1.258], [0.397, 0.127, 8.05], [4.535, 6.299, 1.712], [6.263, 8.583, 7.292], [8.396, 2.765, 10.572], [6.963, 4.023, 2.504]], "Zn": [[1.827, 1.931, 4.981], [0.902, 4.971, 6.472], [2.957, 6.7, 4.633], [3.161, 5.543, 8.26], [6.409, 7.081, 4.337], [4.611, 0.441, 2.447], [9.349, 7.194, 6.518], [2.727, 2.38, 7.853], [9.935, 4.463, 3.93], [7.798, 0.757, 7.207]]}}, "run_times": ["r²SCAN response to a field in our DFT code, 4 runs (98 to 103 atoms): 23 to 29 s each on one H100."]}